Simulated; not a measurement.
{"formula": "InI2Br", "space_group": "P1", "property": "orbital make-up of the electronic states", "method": {"name": "r²SCAN+rVV10, with Löwdin's projections of the states", "program": "our DFT code", "known_error": "In our tests on 61 crystals, our DFT code and VASP agreed within 0.05 eV on a centre and 1 point on a share nine times in ten, but another choice of orbitals often changes a share by 10 to 60% of itself, and typically moves a centre by 0.1 eV, or by 0.3 for an early metal's d and 0.7 for a metal's p."}, "notes": ["Our DFT code projects the states on free atoms' orbitals, made orthogonal by Löwdin's method, and our own script averages over energy, so counts and shares are approximate.", "A shell's centre is the mean energy of the middle 80% of its filled states, over all its element's atoms, and its marks are the means around their 10% and 90% points. Its count includes its share of the bonds, so a formally empty shell has one too.", "Energies are from the valence-band top, and states are counted down to −17 eV. A shell may have gaps between its marks, so its centre is a mean and needn't be a level. Weight in a distant band can pull a mark far out, and the centre too.", "The shares of the highest filled and the lowest empty state are means over any states that are degenerate with them. Those within 0.3 eV can differ, since a flatter band nearby can outweigh that state.", "The rest of the states lies in shells that aren't named, such as most elements' outer s, or in no orbital, as between the atoms.", "These states are calculated without spin–orbit coupling, which would split Br 4p, I 5p and In 5p.", "The remaining notes are on the crystal's structure and ground state.", "The gap of a halide in r²SCAN+rVV10 is typically 25 to 35% too narrow, by our tests.", "With spin–orbit coupling a gap in r²SCAN+rVV10 is usually too narrow, so it needn't be nearer the real one than the gap without."], "structure": {"cell": {"a": 7.039, "b": 7.13, "c": 7.801, "alpha": 90.75, "beta": 115.87, "gamma": 119.44}, "sites": [["In", "1a", 0, 0, 0], ["In", "1a", 0.3375, 0.672, 0.0024], ["I", "1a", 0.1727, 0.2543, 0.752], ["I", "1a", 0.1819, 0.4188, 0.2574], ["I", "1a", 0.5007, 0.9197, 0.75], ["I", "1a", 0.8394, 0.5889, 0.7479], ["Br", "1a", 0.4522, 0.0467, 0.2334], ["Br", "1a", 0.8189, 0.7771, 0.2317]], "relaxed_in": "r²SCAN+rVV10", "starting_structure": "a calculated one from the Materials Project"}, "values": {"filled_shells": {"In 5s": {"electrons_per_atom": 1.0, "centre_eV": -5.62, "lower_mark_eV": -11.5, "upper_mark_eV": -4.3}, "In 5p": {"electrons_per_atom": 1.6, "centre_eV": null, "lower_mark_eV": null, "upper_mark_eV": -1.8}, "I 5p": {"electrons_per_atom": 5.2, "centre_eV": -1.42, "lower_mark_eV": -3.7, "upper_mark_eV": -0.3}, "Br 4p": {"electrons_per_atom": 5.3, "centre_eV": -2.02, "lower_mark_eV": -4.1, "upper_mark_eV": -0.8}}, "shares_within_0.3_eV_of_the_valence_band_top_percent": {"I 5p": 94, "Br 4p": 4, "In 5p": 1, "the rest": 1}, "shares_within_0.3_eV_of_the_conduction_band_bottom_percent": {"In 5s": 46, "I 5p": 36, "Br 4p": 12, "In 5p": 1, "the rest": 5}, "shares_of_the_highest_filled_state_percent": {"I 5p": 98, "the rest": 1}, "shares_of_the_lowest_empty_state_percent": {"In 5s": 47, "I 5p": 36, "Br 4p": 11, "In 5p": 1, "the rest": 5}}, "ground_state": {"method": "r²SCAN+rVV10", "program": "our DFT code", "energy_above_hull_meV_per_atom": 8, "magnetic_order": "none"}, "notes_on_the_results": {"notes": ["Part of In 5p lies far down, among the s bands, which pull its lower mark down to −13.3 eV, and can pull its centre too, which comes out at −5.47 eV, so neither is given as a value."]}, "run_times": {"this_property": ["Our DFT code, r²SCAN+rVV10 single point with density of states (8 atoms, 100 k-points, 990-point k-mesh for the density of states): 2.8 min on 16 vCPUs (Intel Xeon)."]}}